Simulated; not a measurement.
{"formula": "CuInZrSe3", "space_group": "Cmcm", "property": "refractive index and optical absorption", "method": {"name": "r²SCAN by independent particles, moved to HSE06's gap, without excitons, local fields, phonons or spin–orbit coupling", "program": "dft", "known_error": "In our tests on 54 crystals with direct gaps over 1.2 eV, it missed the refractive index measured below the gap by 3% on average, while Abbe numbers were about a quarter too high, and absorption near the edge was often only half the measured."}, "notes": ["The onsets share the error of HSE06's gap. In our tests on nine compounds of Cu with an early transition metal, HSE06 was usually too wide, by 0.3 eV on average, and in two such oxides of Ag it was within 0.25.", "The remaining notes are on the crystal's structure and ground state.", "r²SCAN puts Cu's and Ag's filled d levels too high, so such a compound's gap is typically 0.6 to 1.1 eV too narrow, and can close."], "caution": "Some of these results are doubtful; see the notes after them.", "structure": {"cell": {"a": 3.845, "b": 14.425, "c": 10.137}, "sites": [["Cu", "4c", 0, 0.4647, 0.25], ["In", "4c", 0, 0.749, 0.25], ["Zr", "4a", 0, 0, 0], ["Se", "4c", 0, 0.0691, 0.25], ["Se", "8f", 0, 0.3716, 0.0532]], "relaxed_in": "r²SCAN", "starting_structure": "a calculated one from the Alexandria database"}, "values": {"refractive_index_at_long_wavelengths": 3.58, "electronic_permittivity": 12.8, "refractive_index_at_589_nm": 4.41, "refractive_index_at_589_nm_by_polarisation": {"along a": 4.47, "along b": 3.81, "along c": 4.88}, "birefringence_at_long_wavelengths": 0.227, "birefringence_at_589_nm": 1.068, "abbe_number": null, "onset_of_direct_absorption_at_1_per_μm_eV": 1.0, "onset_above_band_gap_eV": 0.22, "onset_of_direct_absorption_at_10_per_μm_eV": 1.85, "direct_absorption_at_589_nm_per_μm": 15, "efficiency_of_an_ideal_solar_cell_0.5_μm_thick_by_direct_absorption_percent": 23.1}, "ground_state": {"method": "r²SCAN", "program": "dft", "energy_above_hull_meV_per_atom": 51, "magnetic_order": "none"}, "notes_on_the_results": {"notes": ["Every transition is moved up by 0.35 eV, which makes the least direct gap 0.79 eV, as in HSE06. That is also its band gap.", "The transition across r²SCAN's least direct gap, at Γ, is weak: its Kane energy 2|p|²/m is 0.40 eV, as a mean over polarisations (0.00 along a, 0.00 along b and 1.2 along c). The first transition at that point whose mean Kane energy is 1 eV or more lies 1.05 eV higher.", "Some polarisation reaches 1 per μm at 0.83 eV, and at 1.05 eV all of them do, a spread of 0.22 eV. By axis, it is first reached at 1.05 eV along a, 1.02 eV along b and 0.83 eV along c.", "Up to 8 eV, the mean ε₂, smoothed, has peaks of 4.5 at 1.4 eV and 18 at 2.7 eV.", "Light of 589 nm lies above the direct gap, so the index there is the real part of a complex one, which we haven't tested and which can change fast with the wavelength. The mean index rises by 0.2396 from 656 to 486 nm, for an Abbe number of 14.3, which doesn't count, since the crystal absorbs at or near those wavelengths.", "Sunlight (AM1.5G) offers 55.4 mA/cm² above the band gap of 0.79 eV, of which a film 500 nm thick on a mirror, with no reflection at its front, absorbs 50.0. With only the radiative loss of a perfect absorber with that gap, a film's efficiency would be 23.1%."]}, "run_times": {"this_property": ["HSE06 single point with band energies (12 atoms, 81 k-points, bands at 6 k-points): 56 s on 16 vCPUs (AMD EPYC).", "HSE06 single point (12 atoms, 81 k-points): 2.1 min on 16 vCPUs (AMD EPYC).", "r²SCAN single point with independent-particle optics, 2 runs (12 atoms, 120 k-points): 34 s (1 k-point for the optics, 26 empty bands) and 14 min (63 empty bands) on 4 vCPUs (AMD EPYC).", "Together these used 1.8 vCPU-hours."]}}